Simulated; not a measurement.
{"formula": "V6Sn2C", "space_group": "P-62m", "property": "altermagnetism and spin splitting", "method": {"name": "r²SCAN", "program": "dft", "known_error": "Its classing of a given order agreed with a second analysis for all 137 antiferromagnets in our tests, so it is as sure as the calculated order and structure."}, "notes": ["In the calculated order, spins are opposed in all of the V1–V2 pairs at 2.57 Å and in none of the V1–V1 pairs at 2.71 Å. An element's sites are numbered as they come in the structure. The real crystal's pattern can be another.", "The values leave out spin–orbit coupling.", "The remaining notes are on the crystal's structure and ground state.", "r²SCAN can give a metal moments that are too large, or that the real one lacks, and can choose the wrong order."], "values": {"is_altermagnet": false, "largest_spin_moment_within_a_sphere_μB": 1.1}, "structure": {"cell": {"a": 6.972, "c": 3.093}, "sites": [["V", "3f", 0.224, 0, 0], ["V", "3g", 0.6671, 0, 0.5], ["Sn", "2c", "1/3", "2/3", 0], ["C", "1b", 0, 0, 0.5]], "relaxed_in": "r²SCAN", "starting_structure": "a calculated one from the Alexandria database"}, "ground_state": {"method": "r²SCAN", "program": "dft", "energy_above_hull_meV_per_atom": 105, "magnetic_order": "antiferromagnetic"}, "notes_on_the_results": {"notes": ["It isn't an altermagnet, since a translation takes one spin's atoms to the other's, which makes the two spins' bands the same at every k-point. None of the orders that were searched is one."]}}